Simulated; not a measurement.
{"formula": "Pd6P", "space_group": "P2_1/c", "property": "orbital make-up of the electronic states", "method": {"name": "r²SCAN, with Löwdin's projections of the states", "program": "our DFT code", "known_error": "In our tests on 61 crystals, our DFT code and VASP agreed within 0.05 eV on a centre and 1 point on a share nine times in ten, but another choice of orbitals often changes a share by 10 to 60% of itself, and typically moves a centre by 0.1 eV, or by 0.3 for an early metal's d and 0.7 for a metal's p."}, "notes": ["Our DFT code projects the states on free atoms' orbitals, made orthogonal by Löwdin's method, and our own script averages over energy, so counts and shares are approximate.", "A shell's centre is the mean energy of the middle 80% of its filled states, over all its element's atoms, and its marks are the means around their 10% and 90% points. Its count includes its share of the bonds, so a formally empty shell has one too.", "Energies are from the Fermi level, and states are counted down to −12 eV, or −17 for P 3p. A shell may have gaps between its marks, so its centre is a mean and needn't be a level. Weight in a distant band can pull a mark far out, and the centre too.", "Densities of states are of both spins, and are converged to about 5%, except beside narrow peaks and in dips. Those at the Fermi level are averaged over about 0.1 eV, so beside a steep edge they take in its tail.", "The rest of the states lies in shells that aren't named, such as most elements' outer s, or in no orbital, as between the atoms. Most metals' empty p shells aren't projected on, so their neighbours' counts and shares take in part of that weight."], "values": {"filled_shells": {"Pd 4d": {"electrons_per_atom": 9.3, "centre_eV": -2.72, "lower_mark_eV": -4.8, "upper_mark_eV": -0.8}, "P 3p": {"electrons_per_atom": 3.2, "centre_eV": -6.03, "lower_mark_eV": -7.0, "upper_mark_eV": -2.1}}, "states_at_the_fermi_level_per_eV_per_atom": 0.46, "mean_states_per_eV_per_atom_in_ranges_from_the_fermi_level": {"−1.5 to 0 eV": 1.37, "−0.3 to 0 eV": 0.46, "0 to 0.3 eV": 0.39, "0 to 1.5 eV": 0.35}, "shares_at_the_fermi_level_percent": {"Pd 4d": 67, "P 3p": 12, "the rest": 21}, "states_at_the_fermi_level_per_eV_per_atom_of_its_element": {"Pd 4d": 0.36, "P 3p": 0.37}}, "structure": {"cell": {"a": 5.686, "b": 9.524, "c": 8.275, "beta": 110.24}, "sites": [["Pd", "4e", 0.0293, 0.1326, 0.0686], ["Pd", "4e", 0.1206, 0.0807, 0.7514], ["Pd", "4e", 0.2119, 0.1334, 0.435], ["Pd", "4e", 0.2738, 0.6349, 0.0683], ["Pd", "4e", 0.3665, 0.5808, 0.7511], ["Pd", "4e", 0.4589, 0.635, 0.4343], ["P", "4e", 0.3764, 0.2383, 0.2508]], "relaxed_in": "r²SCAN", "starting_structure": "a measured one from the Crystallography Open Database"}, "ground_state": {"method": "r²SCAN", "program": "our DFT code", "energy_above_hull_meV_per_atom": 0, "magnetic_order": "none"}, "notes_on_the_results": {"notes": ["Within 1.5 eV of the Fermi level the density of states, per eV and atom and averaged over about 0.1 eV, is highest (2.12) at −0.80 eV. Within 1.5 eV of the Fermi level it is lowest (0.30) at +1.05 eV."]}, "run_times": {"this_property": ["Our DFT code, r²SCAN single point with density of states (28 atoms, 140 k-points, 756-point k-mesh for the density of states): 3.2 min on 16 vCPUs (AMD EPYC)."]}}